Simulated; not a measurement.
{"series": "The ions of Hf(NH2)₂₋ₙ(NMe2)ₙ, in the gas", "what_changes": "the number of NH2 ligands that NMe2 replaces, n", "about": "These values are gathered from the members' own records, and the series may have further members that aren't given here. A pair of members is compared in the methods that have both. The methods disagree on it if two put it in opposite orders, each by more than any stated margin, and it's otherwise too close to tell if one is within that margin. Signs are counted likewise. A percentage is null where the mean size is within the margin. Agreement between methods doesn't show that they're right.", "quantities": [{"quantity": "the vertical ionisation energy, in eV", "methods_and_checks": ["Single points in PySCF, in a triple-zeta basis with diffuse functions (quadruple zeta for CCSD(T)), on ωB97X-D3(BJ) structures, with a shared spin–orbit shift and, unless the value is vertical, zero-point energy. A member may never have been made. The check that follows covers only the members that are marked as within it. On 24 measured vertical ionisation energies of transition metals' compounds (d⁰ and d¹⁰ halides and oxides, metallocenes and two carbonyls), ωB97M-V is off by a mean of 0.22 eV (2.3%), which passes the limit of 5% that was set beforehand, as do its trends."], "members": [{"member": "Hf(NH2)2", "ωB97M-V": 6.63, "PBE0-D3(BJ)": 6.4, "r²SCAN-D4": 6.26, "B2GP-PLYP-D3(BJ)": 6.5, "CCSD(T)": 6.69}, {"member": "Hf(NH2)(NMe2)", "ωB97M-V": 6.33, "PBE0-D3(BJ)": 6.08, "r²SCAN-D4": 5.93, "B2GP-PLYP-D3(BJ)": 6.17, "CCSD(T)": 6.38}, {"member": "Hf(NMe2)2", "ωB97M-V": 6.07, "PBE0-D3(BJ)": 5.8, "r²SCAN-D4": 5.65, "B2GP-PLYP-D3(BJ)": 5.89, "CCSD(T)": 6.1}], "agreement": {"margin": 0.05, "all methods": {"on_each_member's_sign": {"agree": 3, "disagree": 0}, "on_each_pair's_order": {"agree": 3, "disagree": 0}}, "PBE0-D3(BJ) against ωB97M-V": {"on_each_member's_sign": {"agree": 3, "disagree": 0}, "on_each_pair's_order": {"agree": 3, "disagree": 0}, "mean_difference": -0.25, "mean_absolute_difference_as_percent_of_the_mean_size": 3.9, "mean_absolute_difference_in_changes_between_members_as_percent_of_their_mean_size": 7.1}, "r²SCAN-D4 against ωB97M-V": {"on_each_member's_sign": {"agree": 3, "disagree": 0}, "on_each_pair's_order": {"agree": 3, "disagree": 0}, "mean_difference": -0.397, "mean_absolute_difference_as_percent_of_the_mean_size": 6.3, "mean_absolute_difference_in_changes_between_members_as_percent_of_their_mean_size": 8.9}, "B2GP-PLYP-D3(BJ) against ωB97M-V": {"on_each_member's_sign": {"agree": 3, "disagree": 0}, "on_each_pair's_order": {"agree": 3, "disagree": 0}, "mean_difference": -0.157, "mean_absolute_difference_as_percent_of_the_mean_size": 2.5, "mean_absolute_difference_in_changes_between_members_as_percent_of_their_mean_size": 8.9}, "CCSD(T) against ωB97M-V": {"on_each_member's_sign": {"agree": 3, "disagree": 0}, "on_each_pair's_order": {"agree": 3, "disagree": 0}, "mean_difference": 0.0467, "mean_absolute_difference_as_percent_of_the_mean_size": 0.7, "mean_absolute_difference_in_changes_between_members_as_percent_of_their_mean_size": 5.4}}}, {"quantity": "the adiabatic ionisation energy, in eV", "methods_and_checks": ["Single points in PySCF, in a triple-zeta basis with diffuse functions (quadruple zeta for CCSD(T)), on ωB97X-D3(BJ) structures, with a shared spin–orbit shift and, unless the value is vertical, zero-point energy. A member may never have been made. Each ion has the lowest form that any start reached. Other isomers weren't searched for, and may lie lower. The check that follows covers only the members that are marked as within it. On 23 measured adiabatic ionisation energies of transition metals' compounds (small oxides, carbonyls, Cp compounds and three monofluorides), ωB97M-V is off by a mean of 0.22 eV (2.9%), which passes the limit of 5% that was set beforehand, as do its trends."], "members": [{"member": "Hf(NH2)2", "ωB97M-V": 6.36, "PBE0-D3(BJ)": 6.1, "r²SCAN-D4": 5.88, "B2GP-PLYP-D3(BJ)": 6.26, "CCSD(T)": 6.47}, {"member": "Hf(NH2)(NMe2)", "ωB97M-V": 6.12, "PBE0-D3(BJ)": 5.86, "r²SCAN-D4": 5.66, "B2GP-PLYP-D3(BJ)": 5.98, "CCSD(T)": 6.21}, {"member": "Hf(NMe2)2", "ωB97M-V": 5.87, "PBE0-D3(BJ)": 5.61, "r²SCAN-D4": 5.44, "B2GP-PLYP-D3(BJ)": 5.72, "CCSD(T)": 5.95}], "agreement": {"margin": 0.05, "all methods": {"on_each_member's_sign": {"agree": 3, "disagree": 0}, "on_each_pair's_order": {"agree": 3, "disagree": 0}}, "PBE0-D3(BJ) against ωB97M-V": {"on_each_member's_sign": {"agree": 3, "disagree": 0}, "on_each_pair's_order": {"agree": 3, "disagree": 0}, "mean_difference": -0.26, "mean_absolute_difference_as_percent_of_the_mean_size": 4.3, "mean_absolute_difference_in_changes_between_members_as_percent_of_their_mean_size": 0.0}, "r²SCAN-D4 against ωB97M-V": {"on_each_member's_sign": {"agree": 3, "disagree": 0}, "on_each_pair's_order": {"agree": 3, "disagree": 0}, "mean_difference": -0.457, "mean_absolute_difference_as_percent_of_the_mean_size": 7.5, "mean_absolute_difference_in_changes_between_members_as_percent_of_their_mean_size": 10.2}, "B2GP-PLYP-D3(BJ) against ωB97M-V": {"on_each_member's_sign": {"agree": 3, "disagree": 0}, "on_each_pair's_order": {"agree": 3, "disagree": 0}, "mean_difference": -0.13, "mean_absolute_difference_as_percent_of_the_mean_size": 2.1, "mean_absolute_difference_in_changes_between_members_as_percent_of_their_mean_size": 10.2}, "CCSD(T) against ωB97M-V": {"on_each_member's_sign": {"agree": 3, "disagree": 0}, "on_each_pair's_order": {"agree": 3, "disagree": 0}, "mean_difference": 0.0933, "mean_absolute_difference_as_percent_of_the_mean_size": 1.5, "mean_absolute_difference_in_changes_between_members_as_percent_of_their_mean_size": 6.1}}}, {"quantity": "the adiabatic electron affinity, in eV", "methods_and_checks": ["Single points in PySCF, in a triple-zeta basis with diffuse functions (quadruple zeta for CCSD(T)), on ωB97X-D3(BJ) structures, with a shared spin–orbit shift and, unless the value is vertical, zero-point energy. A member may never have been made. Each ion has the lowest form that any start reached. Other isomers weren't searched for, and may lie lower. The check that follows covers only the members that are marked as within it. On 36 measured adiabatic electron affinities of transition metals' compounds (mostly oxides and carbonyls, with only two halides), ωB97M-V is off by a mean of 0.20 eV (9.8%), which passes the limit of 12% that was set beforehand, as do its trends."], "members": [{"member": "Hf(NH2)2", "note": "Hf(NH2)2⁻ holds its electron so weakly that more diffuse functions might bind it markedly more.", "ωB97M-V": 0.05, "PBE0-D3(BJ)": 0.21, "r²SCAN-D4": 0.43, "B2GP-PLYP-D3(BJ)": 0.08, "CCSD(T)": 0.11}, {"member": "Hf(NH2)(NMe2)", "note": "Hf(NH2)(NMe2)⁻ holds its electron so weakly that more diffuse functions might bind it markedly more.", "ωB97M-V": 0.01, "PBE0-D3(BJ)": 0.17, "r²SCAN-D4": 0.38, "B2GP-PLYP-D3(BJ)": 0.02, "CCSD(T)": 0.05}, {"member": "Hf(NMe2)2", "note": "In ωB97M-V the anion lies above the neutral and a free electron, so it's at best metastable. Hf(NMe2)2⁻ holds its electron so weakly that more diffuse functions might bind it markedly more.", "ωB97M-V": -0.09, "PBE0-D3(BJ)": 0.09, "r²SCAN-D4": 0.25, "B2GP-PLYP-D3(BJ)": -0.06, "CCSD(T)": -0.06}], "agreement": {"margin": 0.05, "all methods": {"on_each_member's_sign": {"agree": 0, "disagree": 1, "too_close_to_tell": 2}, "on_each_pair's_order": {"agree": 2, "disagree": 0, "too_close_to_tell": 1}}, "PBE0-D3(BJ) against ωB97M-V": {"on_each_member's_sign": {"agree": 0, "disagree": 1, "too_close_to_tell": 2}, "on_each_pair's_order": {"agree": 2, "disagree": 0, "too_close_to_tell": 1}, "mean_difference": 0.167, "mean_absolute_difference_as_percent_of_the_mean_size": null, "mean_absolute_difference_in_changes_between_members_as_percent_of_their_mean_size": 14.3}, "r²SCAN-D4 against ωB97M-V": {"on_each_member's_sign": {"agree": 0, "disagree": 1, "too_close_to_tell": 2}, "on_each_pair's_order": {"agree": 2, "disagree": 0, "too_close_to_tell": 1}, "mean_difference": 0.363, "mean_absolute_difference_as_percent_of_the_mean_size": null, "mean_absolute_difference_in_changes_between_members_as_percent_of_their_mean_size": 28.6}, "B2GP-PLYP-D3(BJ) against ωB97M-V": {"on_each_member's_sign": {"agree": 1, "disagree": 0, "too_close_to_tell": 2}, "on_each_pair's_order": {"agree": 2, "disagree": 0, "too_close_to_tell": 1}, "mean_difference": 0.0233, "mean_absolute_difference_as_percent_of_the_mean_size": null, "mean_absolute_difference_in_changes_between_members_as_percent_of_their_mean_size": 14.3}, "CCSD(T) against ωB97M-V": {"on_each_member's_sign": {"agree": 1, "disagree": 0, "too_close_to_tell": 2}, "on_each_pair's_order": {"agree": 2, "disagree": 0, "too_close_to_tell": 1}, "mean_difference": 0.0433, "mean_absolute_difference_as_percent_of_the_mean_size": null, "mean_absolute_difference_in_changes_between_members_as_percent_of_their_mean_size": 21.4}}}, {"quantity": "the peak of the total cross section for ionisation by electrons, in Å²", "methods_and_checks": ["The binary-encounter-Bethe (BEB) model, on PySCF's Hartree–Fock orbitals with its threshold moved to DFT's ionisation energy, or on G₀W₀'s levels from ωB97X-D3(BJ). Both have core potentials beyond Ne. On 1 measured peak cross section of a transition metal's compound, BEB on Hartree–Fock's levels is off by 0.30 Å² (2.0%), but that is too few to judge."], "members": [{"member": "Hf(NH2)2", "BEB on Hartree–Fock's levels": 10.8, "BEB on G₀W₀'s levels": 12.1}, {"member": "Hf(NH2)(NMe2)", "BEB on Hartree–Fock's levels": 15.9, "BEB on G₀W₀'s levels": 18.0}, {"member": "Hf(NMe2)2", "BEB on Hartree–Fock's levels": 21.1, "BEB on G₀W₀'s levels": 24.0}], "agreement": {"BEB on G₀W₀'s levels against BEB on Hartree–Fock's levels": {"on_each_member's_sign": {"agree": 3, "disagree": 0}, "on_each_pair's_order": {"agree": 3, "disagree": 0}, "mean_difference": 2.1, "mean_absolute_difference_as_percent_of_the_mean_size": 13.2, "mean_absolute_difference_in_changes_between_members_as_percent_of_their_mean_size": 15.5}}}, {"quantity": "the mean static electronic polarisability, in Å³", "methods_and_checks": ["ωB97M-V without its VV10 term, in PySCF, with all electrons in x2c-TZVPPall and diffuse functions. The polarisability is the electronic part alone, from the dipole in small static fields. The check that follows covers only the members that are marked as within it. On 16 measured polarisabilities (of hydrides, halides, three metallocenes and OsO4), ωB97M-V is off by a mean of 0.31 Å³ (3.6%), which passes the limit of 6% that was set beforehand, as do its trends."], "members": [{"member": "Hf(NH2)2", "ωB97M-V": 14.6}, {"member": "Hf(NH2)(NMe2)", "ωB97M-V": 18.5}, {"member": "Hf(NMe2)2", "ωB97M-V": 22.2}]}]}